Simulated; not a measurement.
{"material": "amorphous SiO₂/largely crystalline HfO₂ with an oxide layer of 50% Gd and 50% Ge", "family": "dipole layers between amorphous silica and largely crystalline hafnia", "design": {"dopant": "Ge", "codopant": "Gd", "share": 50}, "added_cations_1e14_per_cm2": {"Gd": 3.63, "Ge": 3.63}, "method": "Learned potentials made this structure. NEP89 quenched the two films, and PET-MAD relaxed them, and then, with every mass set to 25 u, melted the middle of the stack at 5000 K, held it at 3200 K for 4.5 ps, cooled it to 1400 K in 9 ps and then to 100 K, and relaxed it. r²SCAN in VASP at 420 eV (PAW, Γ point, dipole correction) then relaxed it for up to 12 steps, towards 0.12 eV/Å. Atoms tagged 0 stayed where the potentials put them, and those tagged 2 moved as one body. A threshold shift is the vacuum step of a blank, which is the same stack with a layer of HfO₂, less this stack's. The learned potential is poor for open 4f shells, so it melted Y in place of Gd, and only the DFT relaxation tells the two apart. There Gd is trivalent, with its 4f electrons held in the core, so their levels are left out of the gap. Our DFT code has no PAW file of Eu, Gd or Yb with 4f in the core, so VASP calculated these cells. The undoped ones are our DFT code's.", "check_against_measurements": "This method missed its check: for six elements, differences between mean shifts were 0.32 V off, where 0.25 was allowed and predicting no change gives 0.44. That supports a large change's direction, and not its size. The other quantities are unchecked. Measured with Gd alone, in other stacks: about −0.35 V from a cap of unknown dose, though +0.11 V without the gate's silicon overlayer (Caraveo-Frescas et al., Applied Physics Letters, 2012). No measured shift was compared for Ge.", "limits": "There is no silicon channel, gate metal or fixed charge, and the layer was put at the interface by hand. The potentials have no explicit long-range electrostatics. PET-MAD's energies favour large dipoles more than r²SCAN's do, so it probably exaggerates differences between layers. The slab's free faces can set its gap. The melt's height is fixed by an assumed volume for each oxide, which the added thickness mostly repeats.", "note": "This is one small glass. Its step scatters from glass to glass by 0.6 to 1.2 V, depending on the layer, so only the mean of many is a prediction. A state's shares are of its weight inside VASP's PAW spheres, and another division would give other shares.", "zero_of_the_shifts": "The blank only adds HfO₂ to HfO₂, which should shift nothing, yet its vacuum step lies 0.26 ± 0.05 V from that of the stack with no layer, for an unknown cause. So the zero of these shifts is unsure by about that much, and those from the blank were mostly more negative than the measured ones.", "threshold_shift_of_all_cells_V": {"mean": -0.28, "standard_error": 0.069, "cells": 125, "mean_from_the_stack_with_no_layer": -0.024}, "r2SCAN": {"vacuum_step_hafnia_less_silica_eV": -2.326, "slab_gap_eV": 3.417, "highest_filled_state_shares": {"O": 0.93, "Si": 0.0, "Hf": 0.0, "Ge": 0.02, "Gd": 0.04}, "lowest_empty_state_shares": {"O": 0.14, "Si": 0.0, "Hf": 0.86, "Ge": 0.0, "Gd": 0.0}, "threshold_shift_V": 0.472, "largest_force_left_eV_per_angstrom": 0.219, "dopants": {"Gd": {"effective_coordination_number": 5.43, "oxygen_bond_angstrom": 2.31, "share_of_its_oxygens_on_Si": 0.55, "share_of_its_oxygens_on_Hf": 0.55}, "Ge": {"effective_coordination_number": 4.39, "oxygen_bond_angstrom": 1.794, "share_of_its_oxygens_on_Si": 0.41, "share_of_its_oxygens_on_Hf": 0.47}}, "Si_O_Si_bridges": 38, "oxygens_on_one_Si": 20, "O_O_bonds": 0}, "structure_from_the_learned_potentials": {"cell_angstrom": [10.5, 10.5, 29.0], "elements": "O O O O O O O O O O Si O O Si O Si O Si Si Si O O Si O Si Si O O O O O O O O O Si Si Si Si O O O O Si Si Si Si O O O O O O Si O Si Si Si O Si Si O O O Si O O O O O O O Hf O O Hf O O O Hf Hf O Hf O Hf Hf Hf Hf O Hf O O Hf O O O Hf Hf Hf O O O O O O O O O O O O Hf Hf O Hf Hf O O O Hf O O Hf O O O O O Hf O O O O O O Hf O O Hf O O O O Hf O Ge O Gd O O O O Ge O O O O Ge Gd O Gd O O Gd O Ge", "tags": "0000001010011001100101110011100000010111111100110101001010111010101111111112112222111122112121221122222111122212112212111111212121221221221122221111111111111111111111", "positions_angstrom": [[5.554, 1.892, 6.125], [6.562, 4.452, 5.617], [10.26, 9.547, 7.562], [0.335, 1.472, 8.681], [4.855, 10.169, 7.489], [3.696, 0.195, 5.149], [7.432, 6.87, 14.483], [0.95, 10.071, 5.235], [9.208, 8.342, 16.369], [6.982, 8.707, 7.59], [5.445, 3.518, 6.419], [8.06, 9.742, 14.373], [4.18, 0.697, 11.48], [2.313, 3.588, 6.053], [0.058, 5.784, 7.828], [3.484, 7.132, 9.391], [2.243, 4.977, 12.312], [0.138, 5.9, 6.213], [1.889, 1.726, 8.285], [7.732, 0.139, 15.644], [4.656, 7.613, 8.394], [0.53, 7.189, 10.149], [3.807, 8.158, 15.59], [7.839, 3.739, 9.782], [2.177, 0.62, 5.609], [10.296, 10.442, 8.891], [6.306, 1.857, 10.414], [6.263, 0.874, 15.303], [8.695, 1.666, 11.489], [8.821, 9.131, 5.532], [3.919, 3.954, 5.961], [5.776, 3.847, 8.009], [0.394, 7.495, 5.864], [2.238, 0.575, 7.217], [6.264, 9.827, 5.349], [5.646, 0.435, 10.823], [7.304, 8.705, 5.977], [3.26, 2.007, 11.019], [0.898, 5.872, 9.231], [1.823, 4.683, 15.051], [8.764, 10.475, 9.533], [6.378, 5.725, 9.944], [2.806, 8.459, 9.987], [1.097, 3.954, 11.71], [7.601, 5.665, 6.059], [6.919, 4.729, 8.813], [8.429, 0.074, 11.13], [2.25, 8.221, 15.893], [7.612, 5.646, 7.681], [2.425, 6.144, 8.684], [9.173, 5.46, 5.612], [1.417, 8.862, 12.229], [2.057, 3.175, 7.6], [10.387, 9.056, 6.02], [0.756, 9.865, 9.998], [5.102, 0.3, 6.005], [5.583, 6.342, 11.19], [5.566, 8.991, 8.355], [4.056, 6.355, 10.667], [1.339, 8.529, 10.661], [7.491, 2.806, 11.096], [7.103, 7.134, 5.522], [6.209, 7.691, 11.68], [1.957, 2.213, 5.186], [0.537, 4.909, 15.982], [1.336, 4.87, 5.703], [5.626, 9.721, 9.773], [9.803, 5.751, 15.439], [4.218, 3.256, 11.431], [0.766, 4.562, 10.194], [2.994, 1.693, 9.457], [8.764, 1.302, 15.977], [3.4, 5.098, 16.198], [9.996, 1.651, 18.195], [8.302, 6.629, 20.223], [1.334, 7.161, 22.319], [7.197, 9.772, 16.991], [8.333, 1.697, 20.25], [8.333, 5.796, 23.795], [10.084, 4.496, 23.424], [4.836, 1.912, 22.322], [4.836, 5.793, 23.791], [10.161, 5.676, 19.755], [6.526, 1.646, 17.967], [0.928, 3.099, 18.403], [8.402, 8.277, 18.191], [6.582, 9.745, 23.421], [6.586, 4.5, 23.422], [9.786, 6.832, 18.236], [6.703, 0.594, 19.757], [6.582, 8.272, 22.029], [7.944, 3.684, 15.558], [1.333, 1.91, 22.323], [1.395, 6.827, 20.084], [1.332, 8.601, 23.844], [8.332, 0.543, 23.798], [6.512, 5.74, 19.67], [9.937, 0.389, 19.683], [10.082, 9.747, 23.422], [3.085, 3.022, 22.037], [10.084, 3.022, 22.036], [8.331, 8.602, 23.841], [4.837, 3.353, 23.848], [2.915, 9.015, 19.04], [1.468, 1.379, 19.842], [4.819, 4.48, 19.849], [6.993, 4.149, 18.53], [4.83, 0.543, 23.794], [10.084, 8.272, 22.032], [3.084, 8.274, 22.032], [4.598, 9.294, 14.735], [8.333, 7.16, 22.317], [2.982, 5.392, 19.694], [8.133, 9.696, 19.668], [4.833, 7.161, 22.317], [3.085, 4.496, 23.424], [1.297, 4.264, 20.016], [1.334, 5.792, 23.792], [10.366, 9.324, 18.625], [8.446, 2.948, 17.3], [3.542, 6.541, 18.053], [4.74, 7.023, 20.211], [3.299, 0.387, 19.578], [6.46, 7.317, 18.381], [8.335, 3.353, 23.848], [9.622, 4.053, 18.74], [10.081, 5.744, 21.836], [1.318, 5.508, 17.322], [8.334, 1.91, 22.324], [4.861, 1.681, 20.176], [1.333, 3.35, 23.851], [3.076, 0.495, 21.837], [3.001, 3.762, 18.119], [3.084, 5.745, 21.837], [10.079, 0.494, 21.838], [5.06, 3.147, 18.31], [4.833, 8.601, 23.845], [6.581, 0.495, 21.837], [5.276, 0.074, 16.774], [5.258, 9.747, 19.161], [1.331, 0.542, 23.796], [6.585, 5.745, 21.834], [6.586, 3.023, 22.034], [3.082, 9.748, 23.422], [6.872, 10.361, 11.784], [10.486, 9.457, 13.122], [0.022, 0.566, 13.697], [6.416, 4.732, 14.496], [4.318, 6.646, 15.262], [4.582, 8.657, 17.007], [0.028, 3.417, 16.466], [10.352, 3.801, 12.678], [3.837, 4.423, 12.694], [5.144, 4.161, 16.617], [9.228, 9.416, 11.861], [1.808, 2.44, 11.608], [10.22, 7.897, 13.859], [9.074, 7.296, 14.994], [1.281, 7.848, 17.8], [4.225, 4.051, 14.348], [6.4, 8.718, 13.491], [7.318, 3.419, 12.592], [3.865, 1.198, 17.767], [9.267, 2.374, 13.793], [5.341, 5.416, 12.532], [4.58, 8.034, 18.699]]}, "structure_after_r2SCAN": {"cell_angstrom": [10.5, 10.5, 29.0], "elements": "O O O O O O O O O O Si O O Si O Si O Si Si Si O O Si O Si Si O O O O O O O O O Si Si Si Si O O O O Si Si Si Si O O O O O O Si O Si Si Si O Si Si O O O Si O O O O O O O Hf O O Hf O O O Hf Hf O Hf O Hf Hf Hf Hf O Hf O O Hf O O O Hf Hf Hf O O O O O O O O O O O O Hf Hf O Hf Hf O O O Hf O O Hf O O O O O Hf O O O O O O Hf O O Hf O O O O Hf O Ge O Gd O O O O Ge O O O O Ge Gd O Gd O O Gd O Ge", "tags": "0000001010011001100101110011100000010111111100110101001010111010101111111112112222111122112121221122222111122212112212111111212121221221221122221111111111111111111111", "positions_angstrom": [[5.554, 1.892, 6.125], [6.562, 4.452, 5.617], [10.26, 9.547, 7.562], [0.335, 1.472, 8.681], [4.855, 10.169, 7.489], [3.696, 0.195, 5.149], [7.701, 6.63, 14.439], [0.95, 10.071, 5.235], [9.636, 7.96, 16.357], [6.982, 8.707, 7.59], [5.445, 3.518, 6.419], [8.551, 9.277, 14.375], [4.249, 0.696, 11.482], [2.313, 3.588, 6.053], [0.058, 5.784, 7.828], [3.492, 7.132, 9.382], [2.368, 4.944, 12.327], [0.138, 5.9, 6.213], [1.889, 1.726, 8.285], [8.089, -0.326, 15.606], [4.656, 7.613, 8.394], [0.553, 7.179, 10.117], [4.073, 7.682, 15.534], [7.876, 3.732, 9.761], [2.177, 0.62, 5.609], [10.296, 10.442, 8.891], [6.405, 1.796, 10.412], [6.592, 0.239, 15.112], [8.78, 1.609, 11.486], [8.821, 9.131, 5.532], [3.919, 3.954, 5.961], [5.776, 3.847, 8.009], [0.394, 7.495, 5.864], [2.238, 0.575, 7.217], [6.264, 9.827, 5.349], [5.714, 0.396, 10.842], [7.304, 8.705, 5.977], [3.335, 1.988, 10.976], [0.922, 5.851, 9.219], [2.067, 4.326, 15.013], [8.764, 10.444, 9.529], [6.33, 5.677, 9.936], [2.793, 8.488, 9.87], [1.202, 3.95, 11.708], [7.601, 5.665, 6.059], [6.919, 4.729, 8.813], [8.493, 0.011, 11.131], [2.519, 7.672, 15.818], [7.612, 5.646, 7.681], [2.464, 6.09, 8.706], [9.173, 5.46, 5.612], [1.505, 8.816, 12.172], [2.057, 3.175, 7.6], [10.387, 9.056, 6.02], [0.741, 9.87, 10.01], [5.102, 0.3, 6.005], [5.607, 6.347, 11.185], [5.566, 8.991, 8.355], [4.072, 6.47, 10.723], [1.364, 8.522, 10.607], [7.584, 2.761, 11.056], [7.103, 7.134, 5.522], [6.381, 7.638, 11.635], [1.957, 2.213, 5.186], [0.753, 4.515, 15.906], [1.336, 4.87, 5.703], [5.685, 9.694, 9.788], [10.09, 5.458, 15.381], [4.302, 3.261, 11.295], [0.819, 4.553, 10.211], [3.009, 1.65, 9.439], [8.984, 0.922, 15.965], [3.699, 4.625, 16.095], [10.342, 1.205, 18.079], [8.588, 6.06, 20.146], [1.64, 6.592, 22.197], [7.491, 9.277, 16.903], [8.621, 1.196, 20.137], [8.64, 5.227, 23.673], [10.39, 3.927, 23.302], [5.143, 1.343, 22.2], [5.143, 5.224, 23.669], [10.454, 5.158, 19.639], [6.778, 1.137, 17.834], [1.196, 2.677, 18.202], [8.694, 7.826, 18.104], [6.888, 9.176, 23.299], [6.893, 3.931, 23.3], [10.013, 6.355, 18.181], [6.994, 0.099, 19.629], [6.889, 7.704, 21.907], [8.147, 3.341, 15.509], [1.639, 1.342, 22.201], [1.691, 6.287, 19.995], [1.639, 8.032, 23.722], [8.638, -0.026, 23.676], [6.804, 5.219, 19.559], [10.258, -0.047, 19.57], [10.388, 9.178, 23.3], [3.391, 2.453, 21.915], [10.39, 2.454, 21.914], [8.637, 8.033, 23.719], [5.144, 2.784, 23.726], [3.229, 8.495, 18.97], [1.771, 0.847, 19.799], [5.094, 3.97, 19.707], [7.247, 3.631, 18.423], [5.137, -0.026, 23.672], [10.39, 7.703, 21.91], [3.39, 7.705, 21.91], [4.781, 8.916, 14.743], [8.64, 6.592, 22.194], [3.257, 4.854, 19.582], [8.432, 9.231, 19.547], [5.139, 6.592, 22.195], [3.391, 3.927, 23.302], [1.582, 3.728, 19.878], [1.641, 5.223, 23.67], [10.666, 8.851, 18.601], [8.684, 2.538, 17.196], [3.82, 6.015, 17.957], [5.048, 6.48, 20.111], [3.589, -0.125, 19.473], [6.768, 6.812, 18.297], [8.641, 2.784, 23.726], [9.875, 3.573, 18.619], [10.388, 5.175, 21.714], [1.476, 4.928, 17.364], [8.64, 1.341, 22.202], [5.154, 1.16, 20.067], [1.64, 2.781, 23.729], [3.383, -0.074, 21.715], [3.28, 3.252, 17.972], [3.39, 5.176, 21.715], [10.386, -0.075, 21.716], [5.316, 2.632, 18.183], [5.14, 8.032, 23.723], [6.887, -0.074, 21.715], [5.548, -0.442, 16.638], [5.561, 9.24, 19.083], [1.637, -0.027, 23.674], [6.892, 5.176, 21.712], [6.893, 2.454, 21.912], [3.389, 9.179, 23.3], [6.944, 10.327, 11.819], [10.556, 9.276, 13.114], [0.17, 0.399, 13.672], [6.641, 4.541, 14.41], [4.645, 6.195, 15.221], [4.882, 8.159, 16.939], [0.209, 3.0, 16.272], [10.474, 3.762, 12.699], [3.963, 4.337, 12.645], [5.403, 3.647, 16.508], [9.266, 9.33, 11.862], [1.91, 2.434, 11.618], [10.474, 7.618, 13.72], [9.368, 7.019, 14.899], [1.525, 7.368, 17.73], [4.427, 3.755, 14.231], [6.658, 8.595, 13.465], [7.409, 3.381, 12.548], [4.152, 0.667, 17.658], [9.484, 2.233, 13.79], [5.397, 5.413, 12.526], [4.878, 7.524, 18.621]]}, "run_times": ["melt and quench of 2 cells with the learned potential PET-MAD, 64 runs (166 atoms): 2,104 to 4,694 s each on 4 vCPUs (AMD EPYC, Intel Xeon).", "r²SCAN relaxation in VASP, 128 runs (166 atoms): 551 to 18,823 s each on 16 vCPUs (AMD EPYC, Intel Xeon).", "HSE06 single point in VASP, 4 runs (166 atoms): 1,430 to 2,333 s each on 16 vCPUs (AMD EPYC, Intel Xeon)."]}